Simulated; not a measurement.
{"formula": "La3Ag2Zn3", "space_group": "Cmcm", "property": "electric field gradients and quadrupole couplings", "method": {"name": "r²SCAN", "program": "dft", "known_error": "In our tests on 74 crystals, 83 quadrupole couplings of various elements lay typically 10% from the measured ones, and within 25% four times in five, though small ones can be far off."}, "notes": ["The gradients are for atoms at rest. Vzz is the tensor's principal value of largest size. A coupling is the size of eQVzz/h, for the isotope's tabulated quadrupole moment Q (Stone, IAEA, INDC(NDS)-0833, 2021). A site's number counts its element's sites in the structure's order."], "caution": "Some of these results are doubtful; see the notes after them.", "values": {"sites": {"La1": {"Vzz_1e21_V_per_m2": 7.97, "asymmetry": 0.4, "Vzz_axis": "along b (towards a neighbouring Zn)", "isotope": "139La", "quadrupole_coupling_size_MHz": 39.7, "highest_NQR_line_MHz": 8.36}, "La2": {"Vzz_1e21_V_per_m2": -4.76, "asymmetry": 0.22, "Vzz_axis": "along a", "isotope": "139La", "quadrupole_coupling_size_MHz": 23.7, "highest_NQR_line_MHz": 5.06}, "Ag": {"Vzz_1e21_V_per_m2": 8.8, "asymmetry": 0.59}, "Zn1": {"Vzz_1e21_V_per_m2": 3.87, "asymmetry": 0.59, "isotope": "67Zn", "quadrupole_coupling_size_MHz": 11.4, "highest_NQR_line_MHz": 3.23}, "Zn2": {"Vzz_1e21_V_per_m2": 4.39, "asymmetry": 0.14, "isotope": "67Zn", "quadrupole_coupling_size_MHz": 12.9, "highest_NQR_line_MHz": 3.87}}}, "structure": {"cell": {"a": 4.73, "b": 10.671, "c": 15.517}, "sites": [["La", "4c", 0, 0.1175, 0.25], ["La", "8f", 0, 0.3975, 0.1032], ["Ag", "8f", 0, 0.3043, 0.6], ["Zn", "4c", 0, 0.8267, 0.25], ["Zn", "8f", 0, 0.1059, 0.0404]], "relaxed_in": "r²SCAN", "starting_structure": "a calculated one from the Alexandria database"}, "ground_state": {"method": "r²SCAN", "program": "dft", "energy_above_hull_meV_per_atom": 25, "magnetic_order": "none"}, "notes_on_the_results": {"notes": ["At Ag, Zn1 and Zn2, a coarser mesh of k-points may change the gradient by up to a quarter, or by 0.04 × 10²¹ V/m² where it is small."]}, "run_times": {"this_property": ["r²SCAN single point with electric field gradients, 2 runs (16 atoms): 24 s (288 k-points) and 34 s (480 k-points) on 16 vCPUs (AMD EPYC)."]}}